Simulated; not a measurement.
{"formula": "NiCrF6", "space_group": "R-3", "property": "magnetic ground state among collinear orders", "method": {"name": "r²SCAN+U (U = 2.4 eV on Ni and 1 eV on Cr)", "program": "dft", "known_error": "On oxides and halides with a U in our tests, it told rightly whether a magnet has a net moment or is an antiferromagnet in 158 of 184, missed measured ordered moments by 0.3 μB on average, and gave an order to 10 of 11 that really have none. Its competing phases and elements may have used one too. Put on one zero, their energies agreed within 0.13 meV per atom in nine of ten, but about one magnetic run in fifty ended in another state."}, "notes": ["The moments are spins alone, and a site's is that within a sphere whose radius is about 0.4 of its atom's shortest bond.", "In our tests on five chlorides and bromides, the gap in r²SCAN with a U was up to 1.5 eV too narrow. We have tested no fluoride, whose gap may be several eV too narrow."], "caution": "Some of these results are doubtful; see the notes after them.", "values": {"magnetic_order": "ferrimagnetic", "kind_of_order_is_decided_in_this_method": true, "net_moment_μB_per_formula_unit": 0.0, "site_moments_μB": {"Ni": 1.77, "Cr": -1.63}, "list_of_orders": [{"order": "the ground state's order (spins opposed in all of the Cr–Ni pairs at 3.61 Å, none of the Ni–Ni pairs at 4.94 Å and none of the Cr–Cr pairs at 4.94 Å)", "energy_meV_per_magnetic_atom": -13.7}, {"order": "spins opposed in 2/3 of the Cr–Ni pairs at 3.61 Å, 2/3 of the Ni–Ni pairs at 4.94 Å and 2/3 of the Cr–Cr pairs at 4.94 Å", "energy_meV_per_magnetic_atom": -8.7}, {"order": "spins opposed in half of the Cr–Ni pairs at 3.61 Å, 2/3 of the Ni–Ni pairs at 4.94 Å and 2/3 of the Cr–Cr pairs at 4.94 Å", "energy_meV_per_magnetic_atom": -6.9}, {"order": "parallel spins", "energy_meV_per_magnetic_atom": 0}]}, "structure": {"cell": {"a": 4.943, "c": 13.256}, "sites": [["Ni", "3a", 0, 0, 0], ["Cr", "3b", 0, 0, 0.5], ["F", "18f", 0.0176, 0.3814, 0.2466]], "relaxed_in": "r²SCAN+U (U = 2.4 eV on Ni and 1 eV on Cr)", "starting_structure": "a calculated one from the Materials Project"}, "ground_state": {"method": "r²SCAN+U", "program": "dft", "energy_above_hull_meV_per_atom": 0}, "notes_on_the_results": {"notes": ["By their coarse meshes of k-points, the list's energies can be several meV off.", "Spins are opposed in all of the Cr–Ni pairs at 3.61 Å and in none of the Cr–Cr pairs at 4.94 Å. The pairs that F bridges at over 140° are Cr–F–Ni at 3.61 Å (141°), all opposed.", "This is the lowest state found from nine collinear starts. The list's distances and energies, per Ni or Cr atom, are from rougher runs with fewer k-points, on the structure relaxed from parallel spins. With the full k-points, and relaxed only where that promised a gain, this state lies 13.7 meV per Ni or Cr atom below parallel spins. Relaxing this order promised next to no gain, so its structure is the one to which the parallel start relaxed. The list leaves out further states, from −6.7 up.", "The electrons with a U may settle in several states, and this is the lowest that a search found in this cell."]}}